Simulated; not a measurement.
{"formula": "CaSb2S4", "space_group": "C2", "property": "piezoelectric response", "method": {"name": "r²SCAN+rVV10, from the Berry phases and stresses of strained cells, the Born charges and the vibrations at Γ, at 0 K, with the response to a field in r²SCAN", "program": "dft", "known_error": "In our tests of r²SCAN on three crystals like wurtzite, d₃₃ was 2 to 20% from the measured one, and a soft crystal's coefficients, or those whose electrons' and atoms' parts largely cancel, can be much further off."}, "notes": ["The coefficients are the independent ones of one domain, in Voigt's notation, with x along a and y in the plane of a and b. e is for a held strain, and d for a free crystal. Both change sign in the inverted crystal.", "The values leave out spin–orbit coupling.", "The remaining notes are on the crystal's structure and ground state.", "The gap in r²SCAN+rVV10 is typically 20 to 30% too narrow, by our tests."], "caution": "Some of these results are doubtful; see the notes after them.", "values": {"largest_longitudinal_e_C_per_m2": 0.23, "largest_longitudinal_d_pC_per_N": null, "largest_shear_d_pC_per_N": null, "size_of_hydrostatic_d_pC_per_N": 3.0, "largest_longitudinal_g_mV_m_per_N": null, "largest_thickness_coupling_k2_percent": 0.5, "largest_shear_thickness_coupling_k2_percent": null, "largest_clamped_film_e31f_C_per_m2": null, "largest_harvesting_figure_GPa": null, "e_C_per_m2": {"e14": -0.05, "e16": 0.18, "e21": -0.34, "e22": 0.1, "e23": -0.05, "e25": 0.0, "e34": -0.25, "e36": -0.22}, "d_pC_per_N": null, "elastic_constants_GPa": {"C11": 55.3, "C12": 8.7, "C13": 27.8, "C22": 49.0, "C23": 16.2, "C33": 66.1, "C44": 1.4, "C55": 25.5, "C66": 5.3, "C15": 1.8, "C25": 0.5, "C35": 2.4, "C46": -0.6}}, "structure": {"cell": {"a": 12.26, "b": 9.383, "c": 8.591, "beta": 134.21}, "sites": [["Ca", "2a", 0, 0, 0], ["Ca", "2b", 0, 0.1527, 0.5], ["Sb", "4c", 0.0034, 0.4958, 0.7312], ["Sb", "4c", 0.2135, 0.8089, 0.6983], ["S", "4c", 0.0356, 0.8762, 0.7305], ["S", "4c", 0.0602, 0.2479, 0.8652], ["S", "4c", 0.1932, 0.4167, 0.6494], ["S", "4c", 0.193, 0.5497, 0.2411]], "relaxed_in": "r²SCAN+rVV10", "starting_structure": "a calculated one from the Alexandria database"}, "ground_state": {"method": "r²SCAN+rVV10", "program": "dft", "energy_above_hull_meV_per_atom": 69, "magnetic_order": "none"}, "notes_on_the_results": {"notes": ["Strain coefficients, for a free crystal, as calculated but too unsure to count: d₁₄ = −26.3, d₁₆ = 30.8, d₂₁ = −7.4, d₂₂ = 2.8, d₂₃ = 1.6, d₂₅ = 0.5, d₃₄ = −202 and d₃₆ = −63.0 pC/N.", "The longitudinal e is largest in size along (x, y, z) = (0.32, 0.54, 0.78), at −0.23 C/m². Of that, +0.08 comes from the electrons with the atoms held, and −0.31 from the atoms' shifts, to which the vibration at 145 cm⁻¹ (49% Ca, 34% S and 17% Sb, by kinetic energy) gives −0.19.", "A plate's most nearly longitudinal thickness vibration has a coupling k² of up to 0.5%, with the plate's normal along (x, y, z) = (0.28, 0.71, 0.64). Along it, the static permittivity with the cell held is 25.2, and the stiffness against stretching is 40 GPa. A shear thickness vibration's k² is too unsure to count as a result, since a small error in the forces would change it by more than a quarter.", "A clamped film's transverse coefficient e₃₁,f is too unsure to count as a result, since a small error in the forces would change it by more than a quarter.", "The strain coefficients d are too unsure to count one by one, since together they would change by more than a quarter with C₁₁, C₂₂, … C₆₆ each 1 GPa stiffer and the vibrations stiffer by their likely error. Most of that change comes from the elastic constants. So stiffened, the largest longitudinal d would be 38.5 pC/N, a plate's largest voltage coefficient g would be 145 mV m/N and the largest shear coefficient would be 102 pC/N. The hydrostatic coefficient, which is the polarisation that an equal pressure on all sides gives, is less sensitive, and is 3.0 pC/N in size. For a field along the polar axis, in whichever sense gives the larger result, the least of the three principal strain coefficients is −2.8 pC/N.", "Those oversensitive figures came out as follows: the shear k² 14.5%, e₃₁,f 0.86 C/m², e₃₁,f²/ε 2.0 GPa, the largest longitudinal d 79.9 pC/N, a plate's largest g 275.9 mV m/N and the largest shear coefficient 210.3 pC/N.", "The remaining notes are on the crystal's structure and ground state.", "The crystal's relaxation began in space group P1 with 14 atoms in the primitive cell, and ended within 0.03 Å of the higher symmetry of space group C2."]}, "run_times": {"this_property": ["r²SCAN+rVV10 finite-difference Γ-point phonons with their ground state (14 atoms, 4×4×4 k-mesh): 9.2 min on 16 vCPUs (Intel Xeon).", "r²SCAN DFPT permittivity and Born charges with their ground state (14 atoms, 4×4×4 k-mesh, further k-points of its own for the field's response): 59 s on 16 vCPUs (AMD EPYC).", "r²SCAN+rVV10 single point with Berry-phase polarisation, 13 runs (14 atoms, 5×5×5 k-mesh): 9 to 44 s each on 16 vCPUs, summing to 4.6 min.", "Together these used 4.0 vCPU-hours."]}}